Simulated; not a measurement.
{"formula": "Li4Mn3Cr(PO4)4", "space_group": "Pm", "property": "refractive index and optical absorption", "method": {"name": "r²SCAN+U by independent particles, moved to HSE06's gap, without excitons, local fields, phonons or spin–orbit coupling", "program": "dft", "known_error": "We have no test on magnets, and in our tests on 54 other crystals with direct gaps over 1.2 eV, it missed the refractive index measured below the gap by 3% on average."}, "notes": ["In a magnet one shift for all transitions is crude, and those within an ion's own shell, which colour many such crystals, are missing.", "The onsets share the error of HSE06's gap. In our tests on 44 magnetic insulators of 3d metals, HSE06 missed the measured gap, mostly an edge of absorption, by 0.7 eV on average, and was usually too wide.", "Coordinates of k are in the reciprocal axes of the conventional cell.", "The remaining notes are on the crystal's structure and ground state.", "In our tests on oxides, the gap in r²SCAN with a U missed measured ones by 0.5 eV on average, and was about as often too wide as too narrow.", "r²SCAN+U can choose the wrong magnetic order, or give one to a crystal that really has none."], "caution": "Some of these results are doubtful; see the notes after them.", "structure": {"cell": {"a": 4.724, "b": 6.161, "c": 10.33, "beta": 90.9}, "sites": [["Li", "2c", 0, 0.2471, 0], ["Li", "2c", 0.4851, 0.2469, 0.4949], ["Mn", "1a", 0.0257, 0, 0.7164], ["Mn", "1a", 0.4584, 0, 0.2151], ["Mn", "1b", 0.5226, 0.5, 0.7783], ["Cr", "1b", 0.9358, 0.5, 0.2819], ["P", "1a", 0.5887, 0, 0.9063], ["P", "1a", 0.9013, 0, 0.4066], ["P", "1b", 0.0738, 0.5, 0.5859], ["P", "1b", 0.4009, 0.5, 0.093], ["O", "1a", 0.2242, 0, 0.4056], ["O", "1a", 0.2654, 0, 0.9025], ["O", "1a", 0.7147, 0, 0.0448], ["O", "1a", 0.7769, 0, 0.5439], ["O", "1b", 0.1842, 0.5, 0.4454], ["O", "1b", 0.2866, 0.5, 0.9521], ["O", "1b", 0.7259, 0.5, 0.1023], ["O", "1b", 0.7514, 0.5, 0.591], ["O", "2c", 0.2116, 0.301, 0.6546], ["O", "2c", 0.2703, 0.2981, 0.1586], ["O", "2c", 0.7179, 0.1999, 0.8365], ["O", "2c", 0.7684, 0.198, 0.3354]], "relaxed_in": "r²SCAN+U (U = 1.7 eV on Mn and 1 eV on Cr)", "starting_structure": "a calculated one from the Materials Project"}, "values": {"refractive_index_at_long_wavelengths": 1.65, "electronic_permittivity": 2.73, "refractive_index_at_589_nm": 1.67, "birefringence_at_long_wavelengths": 0.006, "birefringence_at_589_nm": 0.006, "abbe_number": 67, "onset_of_direct_absorption_at_1_per_μm_eV": 3.73, "onset_above_band_gap_eV": 0.0, "onset_of_direct_absorption_at_10_per_μm_eV": 7.78, "direct_absorption_at_589_nm_per_μm": 0, "efficiency_of_an_ideal_solar_cell_0.5_μm_thick_by_direct_absorption_percent": 0.3}, "ground_state": {"method": "r²SCAN+U", "program": "dft", "energy_above_hull_meV_per_atom": 12, "magnetic_order": "ferrimagnetic", "kind_of_order_is_decided_in_this_method": false}, "notes_on_the_results": {"notes": ["Every transition is moved up by 1.80 eV, which makes the least direct gap 3.73 eV, as in HSE06. That is also its band gap.", "The transition across r²SCAN+U's least direct gap, at a point near k = (0.19, 0, −0.39), is weak: its Kane energy 2|p|²/m is 0.07 eV, as a mean over polarisations. No transition at that point up to 3.0 eV higher has a mean Kane energy of 1 eV.", "Some polarisation reaches 1 per μm at 3.73 eV, but from 4.67 to 5.32 eV none does, and only at 5.78 eV do they all. The first polarisation lies along b and the last at 10° from c, 90° apart. In between, the strongest absorption falls back to 0.00 per μm, at 4.40 eV.", "A weaker band lies below the main absorption, and the onset at 1 per μm may be either's.", "The remaining notes are on the crystal's structure and ground state.", "The magnetic order is undecided, since the lowest states are too close to rank with confidence."]}, "run_times": {"this_property": ["HSE06 single point with band energies (28 atoms, 30 k-points, bands at 7 k-points, spin-polarised): 2.4 min on 16 vCPUs (Intel Xeon).", "r²SCAN+U single point with independent-particle optics (28 atoms, 120 k-points, 30-point k-mesh for the optics, 185 bands, k·p interpolation between the k-points, spin-polarised): 51 s on 16 vCPUs (AMD EPYC).", "r²SCAN+U single point with independent-particle optics (28 atoms, 120 k-points, 1 k-point for the optics, 58 empty bands, spin-polarised): 73 s on 16 vCPUs (AMD EPYC).", "Together these used 71 vCPU-minutes."]}}